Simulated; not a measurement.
{"formula": "Ba2Mg17", "space_group": "R-3m", "property": "optical response and colour of a metal", "method": {"name": "r²SCAN", "program": "dft", "known_error": "In our tests on 21 metals, its reflectance near 633 nm missed the measured one by 4 percentage points in the median, but by 19 to 28 in copper, TiN and AuAl₂, and in an earlier test by 38 in VN."}, "notes": ["The spectrum is that of independent particles, without local fields or spin–orbit coupling. The free electrons' damping isn't calculated, but taken as 0.1 eV. The transitions between bands are smeared by 0.1 eV, and their lifetimes, which would smooth peaks and dips, are left out.", "A reflectance is a flat surface's at normal incidence, and the colour is that of its mirror reflection in daylight. They and ε are means over polarisations. The film is free-standing and has that mean ε, and the sunlight is AM1.5G. The sphere is far smaller than the wavelength, and a value for a range is a mean over photon energy.", "The lowest plasmon is taken as the first energy at which ε₁ rises through zero with an ε₂ under 2, or under 5 if that zero is sharp. The strongest peak of energy loss can lie far higher. Over 8 eV ε₁ often grazes zero, so the plasmon can be many eV wide, and another zero could have counted. Its energy hasn't been tested against measurement."], "structure": {"cell": {"a": 10.623, "c": 15.527}, "sites": [["Ba", "6c", 0, 0, 0.3388], ["Mg", "6c", 0, 0, 0.0976], ["Mg", "9d", 0.5, 0, 0.5], ["Mg", "18f", 0.2916, 0, 0], ["Mg", "18h", 0.1661, 0.8339, 0.1798]], "relaxed_in": "r²SCAN", "starting_structure": "a calculated one from the Materials Project"}, "values": {"unscreened_plasma_energy_of_free_electrons_eV": 3.31, "least_unscreened_plasma_energy_over_polarisations_eV": 3.17, "polarisation_of_plasmon_and_onset": "along c", "lowest_plasmon_eV": 10.0, "interband_onset_eV": null, "reflectance_percent": {"450 nm": 79, "550 nm": 79, "633 nm": 79, "650 nm": 79}, "permittivity_at_633_nm": {"ε1": -22, "ε2": 17}, "interband_ε2": {"0.5 eV": 101, "0.75 eV": 56, "1 eV": 50, "1.25 eV": 43, "1.5 eV": 36, "2 eV": 15, "3 eV": 4.8, "5 eV": 1.1}, "plasmonic_quality_−ε1/ε2_at_633_nm": 1.3, "colour_CIELAB": {"L*": 91, "a*": 0, "b*": 0, "C*": 0}, "sunlight_absorbed_by_an_opaque_piece_percent": 23, "daylight_through_a_10_nm_film_percent": 25, "width_of_hyperbolic_range_eV": 0.0, "absorption_of_a_small_sphere_in_water_um2_per_um3": {"400 to 700 nm": 12, "700 to 1350 nm": 2.9}, "mean_interband_ε2_from_800_to_2500_nm": 52}, "ground_state": {"method": "r²SCAN", "program": "dft", "energy_above_hull_meV_per_atom": 0, "magnetic_order": "none"}, "notes_on_the_results": {"notes": ["The free electrons' plasma energy is 3.31 eV (3.2 across c and 3.6 along c). The plasmon is given for light polarised along c, where the crystal conducts best. With the transitions between bands, the lowest plasmon lies at 10.00 eV, where that polarisation's ε₁ rises through zero and ε₂, with the free electrons' part, is 0.10.", "For light polarised along c, the ε₂ of the transitions between bands is already over 1 at 0.3 eV, the lowest energy that is looked at, so no onset is given. A clear window, in which it stays under 1 just above the plasmon, is looked for only where the plasmon lies under 5 eV.", "At 633 nm, depending on the polarisation, it reflects 78% across c and 81% along c, a contrast of 2 points by the unrounded values.", "The absorption of a small sphere of it in water has no strong, clear peak between 0.5 and 5 eV, but rises to 495 μm² per μm³ by 5 eV. The sphere's plasmon needs ε₁ near −3.5 and a small ε₂."]}, "run_times": {"this_property": ["r²SCAN single point with independent-particle optics (19 atoms, 112 k-points, 148 empty bands): 68 min on 4 vCPUs (AMD EPYC)."]}}